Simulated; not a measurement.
{"formula": "ThC", "space_group": "Fm-3m", "property": "phonon-limited electrical resistivity", "method": {"name": "Harmonic phonons and their coupling to the electrons by linear response in PBEsol, with spin–orbit coupling, and then the Boltzmann equation, whose result our own script scales to the converged plasma energy", "program": "dft", "known_error": "In our tests on 16 heavy metals it gave 0.6 to 1.3 times the measured resistivities, and typically 0.85 times."}, "notes": ["The mesh of phonons stands for a supercell 15 Å wide. The electrons' smearing of 0.4 eV, with which the phonons were calculated, can hide a weak charge-density wave. For the sums over the Fermi surface, the phonons and their coupling were interpolated onto a much denser mesh.", "The mean free path isn't scaled to the converged plasma energy, and its convergence with the mesh for the Fermi surface wasn't checked. With an eighth of the points on the mesh for the Fermi surface, the resistivity comes out within 1%, and the wire's differs by under 1%. The full mesh's density of states is within 3% of the converged one. The phonons' own mesh wasn't refined.", "In our tests on 19 superconductors, which were without spin–orbit coupling, λ in PBEsol missed the value inferred from experiment by a factor of 1.4 on average.", "It's in PBEsol since we don't run r²SCAN's linear response with spin–orbit coupling."], "caution": "Some of these results are doubtful; see the notes after them.", "values": {"resistivity_300K_microohm_cm": 65, "resistivity_rise_300K_percent_per_K": 0.41, "resistivity_77K_microohm_cm": 5.5, "resistivity_of_8nm_wire_along_best_of_three_axes_300K_microohm_cm": 79, "current_weighted_mean_free_path_300K_nm": 2.3, "drude_lifetime_300K_fs": 5.1, "electronic_thermal_conductivity_by_wiedemann_franz_300K_W_per_m_K": 11, "plasma_energy_eV": 3.8, "root_mean_square_fermi_speed_1e6_m_per_s": 0.37, "states_of_both_spins_at_fermi_level_per_eV_per_atom": 0.77, "electron_phonon_coupling_lambda": 0.9, "transport_electron_phonon_coupling": 1.01, "phonon_energy_below_which_half_of_the_transport_coupling_lies_meV": 34, "phonon_energy_below_which_half_of_the_resistivity_at_77K_lies_meV": 16}, "measured": ["Measured: resistivity 25 μΩ cm (298 K, 0.25% free carbon).", "Measured: resistivity 25 μΩ cm (rock salt).", "Measured: resistivity 25 μΩ cm (NaCl type, 298 K)."], "structure": {"cell": {"a": 5.364}, "sites": [["Th", "4a", 0, 0, 0], ["C", "4b", 0.5, 0.5, 0.5]], "relaxed_in": "r²SCAN", "starting_structure": "a calculated one from the Materials Project"}, "ground_state": {"method": "r²SCAN", "program": "dft", "energy_above_hull_meV_per_atom": 0, "magnetic_order": "none"}, "notes_on_the_results": {"notes": ["The values aren't for the structure given, but for the one to which it relaxes again in PBEsol without spin–orbit coupling, where its volume is 3.9% smaller.", "The density of states is averaged over much less than 0.1 eV, and a mean over that range differs from it.", "In μΩ cm, the resistivity is 1207 times the transport coupling, λ_tr, over the square of the plasma energy in eV, times 0.88 for how fully 300 K excites the phonons, and times 0.90 for the rest: the current favours the states that scatter least, and the bands change within kT of the Fermi level. The rise with temperature and the value at 77 K are by Ziman's formula, which at 77 K lay 10 to 80% above the full Boltzmann equation in our tests.", "The mean free path is so short that a real crystal's resistivity would begin to saturate, below the value given. The wire is a square one along an edge of the cubic cell, whose walls scatter every electron diffusely. Wires in other directions may differ: in our two tests on cubic metals, they gave up to 7% more in NiAl, and about twice as much in ReO₃.", "The Fermi level lies on a narrow peak, where the density of states is 35% above its mean over about 0.2 eV either way. The smeared phonons don't feel that peak, and scattering would wash it out, so λ may be too high.", "The remaining notes are on the crystal's structure and ground state.", "Spin–orbit coupling takes the ground state's density of states at the Fermi level from 0.40 to 0.53 per eV per atom."]}, "run_times": {"this_property": ["PBEsol single point (2 atoms, 6×6×6 k-mesh): 2 s on 4 vCPUs (AMD EPYC 9R45).", "PBEsol relaxation, 2 runs (2 atoms): 4 s (13×13×13 k-mesh, 5 steps) and 7 s (18×18×18 k-mesh, 4 steps) on 4 vCPUs (Intel Xeon 6975P-C).", "PBEsol+SOC DFPT electron–phonon coupling with its ground state, Boltzmann resistivity and Eliashberg equations (2 atoms, 12×12×12 k-mesh, 4×4×4 q-mesh, 32×32×32 fine k- and q-mesh): 1.8 min on 60 vCPUs (AMD EPYC).", "Together these used 1.8 vCPU-hours."]}}